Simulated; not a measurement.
{"formula": "C21H16FN", "space_group": "P-1", "property": "relaxed structure and formation energy", "method": {"name": "r²SCAN+rVV10", "program": "dft", "known_error": "On molecular and organic crystals with hydrogen in our tests, none with a Hubbard U, it put 14 formation energies 0.1 eV per atom below their measured enthalpies, and made volumes 5% too small, on average. Its competing phases and elements may have used any of our builds. Put on one zero, their energies agreed within 0.13 meV per atom in nine of ten, but about one magnetic run in fifty ended in another state."}, "notes": ["The hull is built from a list of measured and predicted phases of these elements, in the same method. Most of those were relaxed by a learned potential and then loosely by DFT, which in a few left the potential's cell as it was.", "The formation energy leaves out zero-point energy, which matters with so much hydrogen.", "The cohesive energy is relative to free atoms, and not to free molecules.", "An organic compound can lie far above the hull and still keep, since its bonds change only over high barriers.", "The groups are judged by their atoms' distances, and leave out bonds to metals.", "A label such as C1 counts that element's sites, in the structure's order.", "The formation energy is relative to graphite, H₂ molecules, N₂ molecules and F₂ molecules.", "Our list of phases has no other structure of this formula, so none was compared.", "In a crystal of molecules, the gap in r²SCAN+rVV10 was typically 35 to 45% narrower than by G₀W₀ in our tests."], "structure": {"cell": {"a": 8.73, "b": 8.654, "c": 10.279, "alpha": 74.95, "beta": 77.17, "gamma": 82.07}, "sites": [["C", "2i", 0.0188, 0.2987, 0.0745], ["C", "2i", 0.035, 0.2483, 0.4899], ["C", "2i", 0.0583, 0.2591, 0.3457], ["C", "2i", 0.0923, 0.7052, 0.6915], ["C", "2i", 0.114, 0.6868, 0.8252], ["C", "2i", 0.1257, 0.7204, 0.4656], ["C", "2i", 0.154, 0.2131, 0.5761], ["C", "2i", 0.1546, 0.3077, 0.6677], ["C", "2i", 0.1701, 0.2697, 0.106], ["C", "2i", 0.182, 0.8546, 0.2184], ["C", "2i", 0.1871, 0.2516, 0.2391], ["C", "2i", 0.2104, 0.7226, 0.3251], ["C", "2i", 0.2597, 0.8597, 0.0843], ["C", "2i", 0.2678, 0.0829, 0.5713], ["C", "2i", 0.2656, 0.2732, 0.7514], ["C", "2i", 0.3161, 0.5943, 0.2939], ["C", "2i", 0.3679, 0.7334, 0.0546], ["C", "2i", 0.369, 0.6591, 0.5722], ["C", "2i", 0.3777, 0.0477, 0.6562], ["C", "2i", 0.3775, 0.1425, 0.7468], ["C", "2i", 0.3948, 0.6004, 0.1595], ["H", "2i", 0.0057, 0.3119, 0.9697], ["H", "2i", 0.0676, 0.4095, 0.672], ["H", "2i", 0.0987, 0.9535, 0.2415], ["H", "2i", 0.2299, 0.6609, 0.8513], ["H", "2i", 0.2363, 0.9625, 0.0027], ["H", "2i", 0.2747, 0.2588, 0.0283], ["H", "2i", 0.2679, 0.0081, 0.5013], ["H", "2i", 0.2656, 0.3508, 0.8189], ["H", "2i", 0.3334, 0.4884, 0.3748], ["H", "2i", 0.4021, 0.7156, 0.6439], ["H", "2i", 0.3998, 0.5299, 0.6016], ["H", "2i", 0.4309, 0.7396, 0.95], ["H", "2i", 0.4344, 0.7082, 0.4697], ["H", "2i", 0.4661, 0.9477, 0.6503], ["H", "2i", 0.4653, 0.1162, 0.8113], ["H", "2i", 0.4766, 0.5001, 0.1368], ["N", "2i", 0.2016, 0.6933, 0.5752], ["F", "2i", 0.3349, 0.2243, 0.2666]], "relaxed_in": "r²SCAN+rVV10", "before_relaxation": {"source": "a measured one from the Crystallography Open Database", "space_group": "P-1", "cell": {"a": 8.81, "b": 9.015, "c": 10.375, "alpha": 74.51, "beta": 77.13, "gamma": 80.91}, "sites": [["C", "2i", 0.0185, 0.2986, 0.079], ["C", "2i", 0.036, 0.25, 0.491], ["C", "2i", 0.0589, 0.261, 0.3473], ["C", "2i", 0.0909, 0.7078, 0.6887], ["C", "2i", 0.1129, 0.6895, 0.8218], ["C", "2i", 0.1232, 0.7238, 0.4645], ["C", "2i", 0.1552, 0.2173, 0.5773], ["C", "2i", 0.1579, 0.3139, 0.6618], ["C", "2i", 0.1692, 0.2718, 0.1095], ["C", "2i", 0.1845, 0.8582, 0.2199], ["C", "2i", 0.1866, 0.2543, 0.2412], ["C", "2i", 0.2077, 0.7266, 0.3238], ["C", "2i", 0.2604, 0.8628, 0.086], ["C", "2i", 0.265, 0.0868, 0.5795], ["C", "2i", 0.2674, 0.2807, 0.7461], ["C", "2i", 0.3062, 0.599, 0.2915], ["C", "2i", 0.3606, 0.7367, 0.0553], ["C", "2i", 0.3679, 0.669, 0.5687], ["C", "2i", 0.3736, 0.0536, 0.665], ["C", "2i", 0.375, 0.1506, 0.7485], ["C", "2i", 0.3827, 0.6049, 0.158], ["H", "2i", 0.0067, 0.3089, 0.9881], ["H", "2i", 0.0842, 0.4031, 0.6616], ["H", "2i", 0.1165, 0.9451, 0.2405], ["H", "2i", 0.2148, 0.6697, 0.843], ["H", "2i", 0.2435, 0.9525, 0.0157], ["H", "2i", 0.2586, 0.2657, 0.0396], ["H", "2i", 0.2654, 0.0202, 0.5222], ["H", "2i", 0.2684, 0.3477, 0.8026], ["H", "2i", 0.321, 0.5079, 0.361], ["H", "2i", 0.389, 0.6558, 0.6602], ["H", "2i", 0.4083, 0.5746, 0.537], ["H", "2i", 0.4139, 0.7406, 0.9643], ["H", "2i", 0.4197, 0.7566, 0.5062], ["H", "2i", 0.4471, 0.9642, 0.6662], ["H", "2i", 0.4492, 0.128, 0.8067], ["H", "2i", 0.4506, 0.5181, 0.1369], ["N", "2i", 0.2004, 0.6986, 0.5727], ["F", "2i", 0.3342, 0.2293, 0.2688]]}}, "values": {"formation_energy_eV_per_atom": -0.05, "energy_above_hull_meV_per_atom": 197, "cohesive_energy_eV_per_atom": 5.31, "band_gap_eV": 2.85, "gap_is_direct": false, "least_direct_gap_eV": 2.92, "density_g_per_cm3": 1.37, "volume_Å3_per_atom": 9.34, "magnetic_order": "none", "covalent_groups_of_non_metals_per_formula_unit": {"C21H16FN": 1}, "dimensions_of_bonding": 0, "is_polar": false, "nearest_neighbours_Å": {"C–H": 1.08, "C–F": 1.36, "C–C": 1.37, "C–N": 1.37}, "neighbours": {"C1, C5, C8, C9, C10, C13, C14, C15, C16, C17, C19, C20 and C21": "1 H at 1.08 to 1.09 Å and 2 C at 1.37 to 1.40 Å (C–C–C 118 to 121°)", "C2, C3, C7 and C12": "3 C at 1.39 to 1.47 Å", "C4 and C6": "1 N at 1.37 to 1.38 Å and 2 C at 1.39 to 1.47 Å", "C11": "1 F at 1.36 Å and 2 C at 1.37 and 1.39 Å", "C18": "3 H at 1.09 Å and 1 N at 1.45 Å", "H1, H2, H3, H4, H5, H6, H7, H8, H9, H10, H11, H12, H13, H14, H15 and H16": "1 C at 1.08 to 1.09 Å", "N": "3 C (1 at 1.37, 1 at 1.38 and 1 at 1.45 Å)", "F": "1 C at 1.36 Å"}, "lowest_mixture_of_other_formulas": [{"formula": "C", "share_of_atoms": 0.462}, {"formula": "CH4", "space_group": "I-43m", "share_of_atoms": 0.385, "formation_energy_eV_per_atom": -0.258, "structure_is_from": "the Materials Project"}, {"formula": "NH4F", "space_group": "P-43m", "share_of_atoms": 0.154, "formation_energy_eV_per_atom": -0.962, "structure_is_from": "our own calculations"}], "energy_above_that_mixture_meV_per_atom": 197}, "measured": ["Measured at 160 K: a = 8.810 Å, b = 9.015 Å, c = 10.375 Å, α = 74.51°, β = 77.13° and γ = 80.91° (Shang et al., Chemical Communications, 2019; COD 7123788). The relaxed volume is 5.4% smaller. In the measured cell, the relaxed fractional coordinates put every atom but H within 0.12 Å of its measured place, and every H within 0.68 Å. A measured place of H is often rough, above all where it was found with X-rays, which hardly see H and put it too near the atom that it is bonded to."], "notes_on_the_results": {"notes": ["DFT reaches this structure both by itself and after a learned potential has taken the relaxation's first steps. No distortion of lower symmetry was looked for, except any that an order of spins or orbitals brings, so the crystal may be unstable against one.", "Its volume ends 5% smaller than in the measured structure from which it began. The calculation leaves out thermal and zero-point expansion.", "The strongest bonds, judged by their lengths, form separate C₂₁H₁₆NF groups, and the shortest contact between those is H–H at 2.11 Å. Between atoms other than H it is C–F at 3.23 Å.", "The NH₄F in the mixture lies 11 meV per atom below a measured form, which is in space group P6_3mc (COD 2107259).", "No moments survive from a start with parallel spins.", "The band gap is indirect, from the zone-boundary point k = (0.5, 0, 0) to a point near k = (0.33, −0.13, 0.53). At their nearest, the two edges' k-points lie 0.29 Å⁻¹ apart. The least direct gap lies at a point near k = (−0.4, 0.07, 0.22). Here k is in the reciprocal axes of the conventional cell."]}, "run_times": {"relaxation_and_ground_state": ["The learned potential PET-MAD, first guess at the structure, which DFT may not use (78 atoms): 65 s on 4 vCPUs (AMD EPYC).", "r²SCAN+rVV10 single point, 2 runs (78 atoms, 18 k-points, spin-polarised): 21 to 48 s each on 16 vCPUs (Intel Xeon).", "r²SCAN+rVV10 relaxation, 5 runs (78 atoms): from 26 s (12 k-points, 7 steps) to 86 s (60 k-points, 2 steps) on 16 vCPUs (Intel Xeon), summing to 4.2 min.", "r²SCAN+rVV10 single point with band energies, 3 runs (78 atoms, 18 k-points): from 19 s (bands at 68 k-points) to 45 s (bands at 95 k-points) on 16 vCPUs, summing to 87 s.", "Together these used 1.9 vCPU-hours."]}}